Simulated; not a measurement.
{"material": "amorphous Si₉₅Al₅ oxynitride with 44% N", "nominal_atomic_percent": {"Al": 1.91, "N": 27.2, "O": 34.62, "Si": 36.28}, "how_its_cells_were_made": "The learned potential PET-MAD-S 1.6 cooled 6 melts of about 100 atoms (starting temperature 3900 to 4300 K) at 86 to 95 K/ps, with its pressure corrected to DFT's, to 45% of their starting temperature, and then to 300 K in a few ps. VASP, in r²SCAN+rVV10 without spin, then relaxed each glass's atoms and volume at 0 K. Springs kept the hot anions from pairing. So fast a quench leaves more disorder than a real glass has, and the composition may really crystallise or unmix.", "cells": 6, "density": {"method": "The volume that VASP's r²SCAN+rVV10 gave after the learned potential's quench.", "known_error": "It was 4% from the measured density (root mean square) in 45 oxide glasses and dense films.", "g_per_cm3": 2.63}, "thermal_conductivity": {"method": "Calculated by the harmonic theory of Allen and Feldman, in r²SCAN+rVV10 without spin, by our plane-wave PAW DFT code. That relaxed each cell's atoms again at its volume, to 0.003 eV/Å, and found its force constants by perturbation theory, at 500 eV and Γ. They were interpolated to 4×4×4 wavevectors, with the long-ranged forces of the Born charges. A mode's diffusivity sums its couplings to the others by the heat flux, and we gave that sum's delta function a Gaussian's standard deviation of 1.6 to 1.8 meV, which is four spacings of the lower half of the modes. The modes have Bose–Einstein statistics, and the structure is frozen at every temperature. Anharmonicity, the long free paths of sound waves, any electrons' heat and a film's interfaces are left out.", "known_error": "It usually reads low, and it failed its check on films. For about 55 bulk oxide glasses at room temperature, it gave a median 0.8 of the measured value, and 0.65 to 1.1 for eight in ten. About a quarter of those were measured as diffusivities, which we multiplied by our own heat capacities. For 19 oxide and nitride films the median was 0.8 too, but that range was 0.5 to 1.6, and it predicted the changes between one laboratory's films no better than assuming none. In–Zn and In–Ga–Zn oxides read 0.45 to 0.75, and no oxide of Hf or Zr could be checked. Other temperatures are nearly unchecked, and the cold values can be much lower still, as Si₃N₄'s was at 100 K.", "numerical_tests": "In tests on three to fourteen oxide cells each, other k-points, a higher cutoff or HSE06 moved the value at 300 K by under 2%. Twice the atoms moved Al₂O₃'s by 2%, and SiO₂'s by −1 ± 8%. VASP's force constants, with our own sum, agreed within 3% in two cells.", "cautions": ["Some of these results are doubtful; see the notes after them."], "at_300_k_w_per_m_k": 1.08, "its_standard_error_over_the_cells": 0.04, "by_cell_at_300_k_w_per_m_k": {"1": 1.11, "2": 0.909, "3": 1.08, "4": 1.17, "5": 1.13, "6": 1.07}, "thermal_diffusivity_at_300_k_mm2_per_s": 0.575, "by_temperature_w_per_m_k": {"100 K": 0.438, "150 K": 0.672, "200 K": 0.847, "250 K": 0.978, "300 K": 1.08, "400 K": 1.22, "500 K": 1.3, "600 K": 1.36}, "notes_on_the_results": {"cautions": ["In cells 1 and 3, halving or doubling the Gaussian changes the value at 100 K by 11 to 12%."]}}, "minimum_thermal_conductivity": {"method": "Cahill and Pohl's formula, for comparison, with the speeds of sound from Voigt's averages of VASP's r²SCAN+rVV10 elastic constants. For those a learned potential proposed how the ions follow a strain.", "known_error": "For about 75 oxides and nitrides, the value at 300 K was a median 1.0 times the measured one, and 0.7 to 1.6 for eight in ten. Such cells' Young's moduli average about a fifth under the measured ones, so the speeds are probably a tenth low.", "longitudinal_and_transverse_speeds_km_per_s": [7.93, 4.65], "at_300_k_w_per_m_k": 1.4, "at_high_temperature_w_per_m_k": 1.8}, "thermodynamics": {"method": "Our harmonic sums over the same r²SCAN+rVV10 modes of our DFT code, at constant volume.", "known_error": "They weren't checked against measurements. They leave out anharmonicity, expansion, the glass transition and the configurational entropy.", "heat_capacity_j_per_g_k": {"100 K": 0.207, "150 K": 0.359, "200 K": 0.495, "250 K": 0.613, "300 K": 0.712, "400 K": 0.863, "500 K": 0.965, "600 K": 1.03}, "vibrational_entropy_at_300_k_j_per_k_and_mole_of_atoms": 11.8, "zero_point_energy_mev_per_atom": 107.0}, "vibrations": {"method": "Our sums over the same harmonic r²SCAN+rVV10 modes and Allen–Feldman diffusivities of our DFT code, with the cells pooled. A participation ratio is 1 where all atoms share a mode's energy equally.", "known_error": "They weren't checked against measurements. In four cells of various glasses, VASP's wavenumbers agreed within about 5 cm⁻¹ (root mean square). So small a cell describes the lowest band poorly, and overstates a localised mode's participation ratio.", "columns": ["per cent of the modes", "their mean diffusivity in mm²/s", "per cent of the conductivity at 300 K", "their mean participation ratio at Γ", "per cent of the infrared intensity at Γ, by the Born charges of every cell"], "by_wavenumber_per_cm": {"0 to 100": [2.5, 1.388, 10.2, 0.39, 0.0], "100 to 200": [9.7, 0.805, 22.6, 0.47, 0.3], "200 to 300": [12.1, 0.693, 22.5, 0.47, 1.1], "300 to 400": [13.2, 0.582, 18.6, 0.48, 3.6], "400 to 500": [11.9, 0.443, 11.1, 0.47, 7.2], "500 to 600": [6.9, 0.404, 4.9, 0.41, 4.6], "600 to 700": [7.2, 0.376, 3.9, 0.34, 5.0], "700 to 800": [8.1, 0.252, 2.3, 0.31, 9.5], "800 to 900": [7.7, 0.208, 1.4, 0.25, 19.3], "900 to 1000": [6.6, 0.206, 0.9, 0.18, 20.1], "1000 to 1100": [7.2, 0.238, 0.9, 0.2, 18.2], "1100 to 1200": [4.9, 0.265, 0.5, 0.15, 7.5], "1200 to 1300": [1.7, 0.126, 0.1, 0.05, 2.1], "1300 to 1400": [0.3, 0.062, 0.0, 0.02, 0.9], "1400 to 1500": [0.1, 0.037, 0.0, 0.02, 0.4]}}, "dielectric_response": {"method": "Perturbation theory in r²SCAN+rVV10 by our DFT code, on a shifted 2×2×2 mesh, with the ions' part from the harmonic modes at Γ. One soft mode can dominate that part in a cell, so these are medians over every cell.", "known_error": "These weren't themselves checked against measurements. In 356 oxide cells both constants were a median 2% above those of a method in VASP, whose static constant erred by about 25% against measured oxides. That one was 1.6 to 1.8 times too high for five of nine films with much La or Zr, and only 0.4 to 0.6 of the four highest measured constants, those of Nb₂O₅, SrTa₂O₆, LaLuO₃ and a bismuth borate.", "electronic_dielectric_constant": 3.0, "static_dielectric_constant": 5.9, "mean_born_charges_e": {"Al": 2.7, "N": -2.15, "O": -1.81, "Si": 3.19}}, "run_times": ["r²SCAN+rVV10 relaxation, perturbation theory with a field and Allen–Feldman sums in our DFT code, 6 runs (97 to 102 atoms): 336 to 399 s each on 16 vCPUs (AMD EPYC)."]}